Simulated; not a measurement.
{"formula": "Ti5Ga2Sb2", "space_group": "Cmce", "property": "relaxed structure and formation energy", "method": {"name": "r²SCAN", "program": "dft", "known_error": "On compounds other than oxides and halides in our tests, it missed measured formation enthalpies by 0.06 eV per atom and volumes by 1.6% on average. Its competing phases and elements may have used any of our builds. Put on one zero, their energies agreed within 0.13 meV per atom in nine of ten, but about one magnetic run in fifty ended in another state."}, "notes": ["A learned potential took the relaxation's first steps, and DFT finished it. No distortion of lower symmetry was looked for, except any that an order of spins or orbitals brings, so the crystal may be unstable against one.", "The values with spin–orbit coupling rest on a further run, with no atom moved and the spins started along c. All the others leave it out.", "The hull is built from a list of measured and predicted phases of these elements, in the same method. Most of those were relaxed by a learned potential and then loosely by DFT, which in a few left the potential's cell as it was.", "In our tests the cohesive energies of 22 transition metals missed by 0.4 eV per atom on average, and a compound carries its elements' errors in proportion.", "The states at the Fermi level are averaged over about 0.1 eV.", "A label such as Ti1 counts that element's sites, in the structure's order.", "The formation energy is relative to ω-Ti (lower in r²SCAN than its usual form), α-Ga and rhombohedral Sb.", "Our list of phases has no other structure of this formula, so none was compared."], "caution": "Some of these results are doubtful; see the notes after them.", "values": {"formation_energy_eV_per_atom": -0.565, "energy_above_hull_meV_per_atom": 31, "cohesive_energy_eV_per_atom": 4.36, "band_gap_eV": 0.0, "states_at_fermi_level_per_eV_per_atom": 0.67, "unenhanced_sommerfeld_coefficient_mJ_per_K2_per_mol_of_atoms": 1.59, "density_g_per_cm3": 6.31, "volume_Å3_per_atom": 18.19, "magnetic_order": "antiferromagnetic", "kind_of_order_is_decided_in_this_method": false, "net_moment_μB_per_formula_unit": 0.0, "formation_energy_with_spin_orbit_eV_per_atom": -0.565, "band_gap_with_spin_orbit_eV": 0.0, "states_at_fermi_level_with_spin_orbit_per_eV_per_atom": 0.68, "dimensions_of_bonding": 3, "is_polar": false, "nearest_neighbours_Å": {"Ga–Ga": 2.59, "Ti–Ga": 2.61, "Ti–Sb": 2.79}, "neighbours": {"Ti1": "4 Ga at 2.73 Å, 2 Sb at 2.79 Å and 8 Ti (4 at 3.08 and 4 at 3.12 Å)", "Ti2": "3 Ga (1 at 2.61, 1 at 2.68 and 1 at 2.69 Å), 3 Sb (1 at 2.79, 1 at 2.80 and 1 at 2.85 Å) and 4 Ti at 3.08 to 3.38 Å", "Ga": "1 Ga at 2.59 Å and 8 Ti at 2.61 to 2.73 Å", "Sb": "7 Ti (3 at 2.79, 2 at 2.80 and 2 at 2.85 Å)"}, "shortest_distances_of_other_pairs_Å": {"Sb–Sb": 3.65, "Ga–Sb": 3.9}, "lowest_mixture_of_other_formulas": [{"formula": "Ti5GaSb2", "space_group": "I4/mcm", "share_of_atoms": 0.479, "formation_energy_eV_per_atom": -0.617, "structure_is_from": "OQMD"}, {"formula": "Ti5GaSb3", "space_group": "P6_3/mcm", "share_of_atoms": 0.308, "formation_energy_eV_per_atom": -0.624, "structure_is_from": "OQMD"}, {"formula": "Ti2Ga3", "space_group": "P4/m", "share_of_atoms": 0.214, "formation_energy_eV_per_atom": -0.507, "structure_is_from": "the Materials Project"}], "energy_above_that_mixture_meV_per_atom": 31}, "structure": {"cell": {"a": 13.484, "b": 7.003, "c": 6.934}, "sites": [["Ti", "4a", 0, 0, 0], ["Ti", "16g", 0.1252, 0.1646, 0.3314], ["Ga", "8f", 0, 0.1324, 0.6302], ["Sb", "8d", 0.2071, 0, 0]], "relaxed_in": "r²SCAN", "before_relaxation": {"source": "a calculated one from the Alexandria database", "space_group": "Cmce", "cell": {"a": 13.525, "b": 7.033, "c": 6.96}, "sites": [["Ti", "4a", 0, 0, 0], ["Ti", "16g", 0.1257, 0.1659, 0.3302], ["Ga", "8f", 0, 0.1322, 0.6302], ["Sb", "8d", 0.2078, 0, 0]]}}, "notes_on_the_results": {"notes": ["The magnetic order is undecided, since the lowest states are too close to rank with confidence. DFT often gives a metal weak moments that the real one lacks, so this one's may not be real."]}, "run_times": {"relaxation_and_ground_state": ["The learned potential PET-MAD, first guess at the structure, which DFT may not use (18 atoms): 15 s on 4 vCPUs (AMD EPYC).", "r²SCAN single point, 2 runs (18 atoms): 21 s (96 k-points, light settings) and 54 s (36 k-points, spin-polarised) on 4 vCPUs.", "r²SCAN single point, 13 runs (18 atoms): from 9 s to 2.7 min (both of those: 96 k-points, spin-polarised, light settings) on 16 vCPUs, summing to 7.9 min.", "r²SCAN relaxation (18 atoms, 128 k-points, 5 steps): 20 s on 16 vCPUs (Intel Xeon).", "r²SCAN single point with band energies (18 atoms, 300 k-points, bands at 200 k-points, spin-polarised): 1.9 min on 16 vCPUs (Intel Xeon).", "r²SCAN single point with density of states (18 atoms, 64 k-points, 512-point k-mesh for the density of states, spin-polarised): 30 s on 16 vCPUs (AMD EPYC).", "r²SCAN+SOC single point with density of states (18 atoms, 64 k-points, 512-point k-mesh for the density of states): 2.6 min on 16 vCPUs (Intel Xeon).", "Together these used 3.7 vCPU-hours."]}}